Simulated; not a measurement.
{"material": "amorphous Zr₂Al₂O₇", "defect": "P in place of Al", "method": "These results are calculated by density functional theory, in the hybrid HSE06 unless a key names another functional. The film is modelled by 6 periodic cells, with no surface, which were chosen from 8 for a low energy and a wide gap. First the learned potential PET-MAD-S 1.6 quenched them from the melt at about 60 K/ps, with springs to keep hot anions from pairing. r²SCAN then aged each by keeping whichever of over 100 local disturbances lowered it, and r²SCAN+rVV10 relaxed it to zero stress. Plain r²SCAN then relaxed its atoms once more. Each site is a random Al atom of a cell. The film only relaxes about the defect, and isn't melted or annealed with it, so an impurity that was there during growth may be bonded otherwise. Our plane-wave PAW DFT code relaxed each charge at fixed volume and spin, first in r²SCAN (500 eV) from distorted starts and from the neighbouring charges' structures, and then in HSE06 (450 eV) from the best of those, at Γ. Spin–orbit coupling and zero-point motion are left out. Charged cells have Kumagai and Oba's correction, and vertical levels that of Gake et al., both in our own code, with the film's dielectric constants from perturbation theory in r²SCAN, at Γ in one to three of its cells.", "known_error": "In our tests, mostly on vacancies, H and main-group guests in oxides and nitrides, a site's thermodynamic level in HSE06 moved by 0.05 eV in VASP at the same structures (root mean square), by 0.2 in a cell four times as large, and by 0.2 with 60% more starts, which moved a mean of six sites by 0.1. Most hardly moved, and a few by 1 eV or more. Those starts moved HSE06's vertical levels by 0.4 eV, and formation energies in both HSE06 and r²SCAN by 0.2, apart from two sites in Si₃N₄. Where we compared them, HSE06's gaps of such cells lay from about 1.5 eV under measured ones (SiO₂ and AlN) to about 1 over (Nb₂O₅), so whether a level near an edge is in a real film's gap isn't settled.", "check_against_measurements": "In HSE06, eleven vertical levels in amorphous oxides were 0.9 eV from measured absorption, photoemission and detrapping energies (root mean square), which misses our bar of 0.6, though an absorption also has the attraction that these leave out. The error in a change was 1.2 eV, against 2.1 for predicting none. HSE06's thermodynamic levels in two silicate glasses failed against redox potentials in melts: under 80% of pairs were in order, and changes were worse than predicting none. A melt compensates each charge and these cells don't, and the errors follow the defect's charge, by about 1 eV for each unit.", "definitions": "A level is the Fermi level at which two relaxed charges are equal in energy, whatever barrier lies between them. A vertical level keeps the atoms of its first charge, and has no attraction between electron and hole. Each method's edges are its own highest filled and lowest empty levels of the same cell with nothing added. They can be tail states, and they and the film's own traps can lie on the miscoordinated atoms that a fast quench leaves. U is the level at which a charge gains an electron less that at which it loses one. It is given only at sites where every carrier is on or beside the defect, and the spin on the P changes in both steps with no bond between anions made or broken, so its mean needn't be the difference of the mean levels. A carrier counts as spread if under about half of it lies in a sphere of 15 atoms' volume. So small a cell can't hold a shallow, hydrogen-like state. A state with no unpaired electron is spin-restricted. Each method has its own state of each charge, which is the lowest that it found, except that one with a spread carrier has to be 0.7 eV lower to count, and one with a carrier trapped elsewhere 0.5 eV. Charges that weren't tried can be lower, as the film itself can trap further carriers. A bond is any contact within 0.45 Å of the covalent radii's sum that no third atom bridges at over 80°. Formation energies have the Fermi level at the method's own valence edge, and exchange atoms with black P and fcc Al. They leave out what the glass itself gained, where undoing the defect shows a gain. If the P held all the change, its formal valence would be the charge plus 3. An atom's spin or share is that in its Voronoi cell.", "charges_tried": ["+2", "+1", "0", "−1"], "site": "4 of 6", "place_angstrom": [2.14, 2.72, 6.81], "bonds_of_the_Al_that_was_there_in_r2scan": "O at 1.79, O at 1.83, O at 1.85, O at 1.90, O at 1.91 Å", "the_host_cells_atoms_by_number_of_bonds_in_r2scan": {"Al": {"4": 10, "5": 8, "6": 2}, "O": {"2": 2, "3": 54, "4": 13, "5": 1}, "Zr": {"5": 1, "6": 8, "7": 10, "8": 1}}, "structure_before_relaxing_made_from_the_r2scan_host": {"lattice_angstrom": [[10.825, 0.363, -0.146], [0.36, 10.8, 0.11], [-0.147, 0.114, 10.931]], "positions_angstrom": {"Al1": [8.62, 1.6, 8.9], "Al2": [7.58, 10.21, 0.3], "Al3": [9.9, 3.07, 6.56], "Al4": [7.28, 7.01, 9.49], "Al5": [2.55, 7.29, 1.94], "Al6": [4.23, 2.61, 1.33], "Al7": [7.4, 5.77, 1.21], "Al8": [0.47, 0.32, 7.69], "Al9": [0.63, 0.97, 4.49], "Al10": [3.41, 1.1, 4.15], "Al11": [5.43, 6.5, 3.53], "Al12": [4.3, 4.5, 7.26], "Al13": [2.96, 9.18, 3.81], "Al14": [6.0, 3.12, 3.83], "Al15": [-0.04, 1.85, 0.77], "Al16": [7.26, 8.46, 2.86], "Al17": [5.66, 9.37, 5.38], "Al18": [8.4, 4.58, 8.65], "Al19": [8.94, 8.15, 7.1], "O20": [10.21, 2.54, 4.97], "O21": [6.53, 9.32, 1.5], "O22": [3.67, 8.76, 9.24], "O23": [0.43, 10.71, 1.55], "O24": [4.21, 10.71, 0.08], "O25": [4.81, 0.51, 8.17], "O26": [4.79, 2.16, 4.75], "O27": [2.15, 1.82, 5.27], "O28": [8.53, 4.0, 7.0], "O29": [3.69, 6.69, 3.3], "O30": [4.61, 6.11, 6.29], "O31": [0.76, 6.1, 5.64], "O32": [2.18, 10.78, 3.63], "O33": [6.29, 4.76, 0.22], "O34": [-0.23, 4.74, 3.29], "O35": [3.4, 4.2, 1.33], "O36": [8.05, 9.9, 3.7], "O37": [4.32, 10.17, 4.61], "O38": [8.63, 4.89, 4.64], "O39": [10.26, 11.22, 3.91], "O40": [4.17, 5.38, 8.77], "O41": [3.5, 7.03, 0.4], "O42": [6.34, 9.62, 10.0], "O43": [1.32, 6.0, 1.52], "O44": [7.97, 8.26, 8.53], "O45": [9.11, 2.29, 1.45], "O46": [7.23, 1.41, 7.67], "O47": [8.36, 7.0, 5.92], "O48": [5.66, 8.69, 7.03], "O49": [9.15, 9.68, 1.04], "O50": [2.59, 8.17, 5.22], "O51": [3.8, 2.76, 7.63], "O52": [1.46, 5.86, 9.66], "O53": [1.82, 1.6, 0.18], "O54": [6.36, 6.85, 2.08], "O55": [3.65, 8.99, 2.11], "O56": [10.57, 7.65, 7.48], "O57": [10.7, 8.15, 10.39], "O58": [1.82, 1.35, 8.07], "O59": [0.53, 3.49, 7.22], "O60": [8.59, 10.71, 9.57], "O61": [8.31, 6.47, 10.85], "O62": [1.35, 8.34, 2.83], "O63": [5.57, 7.18, 9.95], "O64": [4.28, 2.88, 10.47], "O65": [8.04, 4.44, 2.07], "O66": [5.87, 3.84, 6.74], "O67": [10.41, 8.63, 4.76], "O68": [6.79, 1.08, 0.3], "O69": [8.05, 3.19, 9.64], "O70": [8.78, 9.86, 6.69], "O71": [3.44, 1.49, 2.39], "O72": [2.33, 7.25, 7.62], "O73": [7.53, 2.31, 4.31], "O74": [1.0, 10.54, 6.13], "O75": [5.95, 4.93, 4.22], "O76": [0.12, 3.72, 0.63], "O77": [2.59, 4.58, 6.71], "O78": [10.08, 1.5, 10.01], "O79": [9.78, 1.59, 7.48], "O80": [2.48, 4.45, 4.0], "O81": [8.9, 7.62, 2.83], "O82": [6.11, 8.03, 4.27], "O83": [0.55, 2.24, 2.78], "O84": [1.88, 9.37, 0.04], "O85": [9.94, 5.39, 8.88], "O86": [7.17, 5.76, 8.25], "O87": [0.75, 9.53, 8.53], "O88": [5.77, 2.88, 2.13], "O89": [6.55, 10.82, 5.9], "Zr90": [4.49, 7.41, 8.03], "Zr91": [0.79, 5.48, 7.75], "Zr92": [1.76, 7.99, 9.61], "Zr93": [8.18, 0.37, 4.97], "Zr94": [7.35, 2.85, 0.66], "Zr95": [2.52, 10.81, 1.46], "Zr96": [4.41, 5.19, -0.19], "Zr97": [9.41, 3.4, 3.21], "Zr98": [10.46, 10.26, 10.58], "Zr99": [5.48, 1.82, 6.74], "Zr100": [9.79, 6.57, 4.32], "Zr101": [1.53, 4.06, 2.33], "Zr102": [7.21, 5.27, 6.0], "Zr103": [2.76, 5.99, 5.14], "Zr104": [10.26, 9.55, 2.82], "Zr105": [10.56, 6.12, 10.76], "Zr106": [4.77, 8.91, 11.19], "Zr107": [3.39, 1.39, 9.45], "Zr108": [0.95, 8.51, 6.37], "Zr109": [7.04, 10.16, 8.16], "P110": [2.14, 2.72, 6.81]}}, "gap_in_hse06_ev": 5.17, "gap_in_r2scan_ev": 4.0, "levels": [{"charges": "+2/+1", "above_valence_edge_in_hse06_ev": 3.92, "below_conduction_edge_in_hse06_ev": 1.26, "above_valence_edge_in_r2scan_ev": 3.04}, {"charges": "+1/0", "above_valence_edge_in_hse06_ev": 2.93, "below_conduction_edge_in_hse06_ev": 2.25, "above_valence_edge_in_r2scan_ev": 2.23}, {"charges": "0/−1", "above_valence_edge_in_hse06_ev": 4.65, "below_conduction_edge_in_hse06_ev": 0.52, "above_valence_edge_in_r2scan_ev": 3.82}, {"charges": "+2/0", "above_valence_edge_in_hse06_ev": 3.42, "below_conduction_edge_in_hse06_ev": 1.75, "above_valence_edge_in_r2scan_ev": 2.63}], "vertical_levels": [{"from_charge": "+1", "to_charge": "+2", "above_valence_edge_in_hse06_ev": 1.01, "below_conduction_edge_in_hse06_ev": 4.16}, {"from_charge": "+1", "to_charge": "0", "above_valence_edge_in_hse06_ev": 4.87, "below_conduction_edge_in_hse06_ev": 0.31}, {"from_charge": "0", "to_charge": "+1", "above_valence_edge_in_hse06_ev": 1.01, "below_conduction_edge_in_hse06_ev": 4.17}, {"from_charge": "−1", "to_charge": "0", "above_valence_edge_in_hse06_ev": 2.52, "below_conduction_edge_in_hse06_ev": 2.65}], "u_by_charge_in_hse06_ev": {"+1": -0.99, "0": 1.72}, "states_in_hse06": [{"charge": "+2", "unpaired_electrons": 0, "lowest_of_the_charges_tried_at_fermi_levels": "below 3.42 eV", "formation_energy_in_r2scan_ev": 0.26, "correction_included_in_hse06_ev": 0.55, "bonds_of_the_added_P": "O at 1.52, O at 1.53, O at 1.57, O at 1.57 Å", "other_minima": [{"uncorrected_energy_over_this_in_hse06_ev": 0.07, "unpaired_electrons": 0}], "unpaired_electrons_tried_in_either_method": [0], "starts": {"HSE06": 2, "r²SCAN": 11}, "largest_force_ev_per_angstrom": 0.037, "relaxed_positions_of_atoms_that_moved_over_0.15_angstrom": {"Al8": [0.7, 0.37, 7.78], "Al9": [0.48, 0.87, 4.45], "Al12": [4.43, 4.41, 7.35], "Al15": [-0.21, 1.75, 0.94], "O20": [9.83, 2.16, 5.02], "O25": [5.04, 0.42, 8.02], "O27": [2.11, 1.98, 5.32], "O29": [3.64, 6.55, 3.37], "O35": [3.35, 4.17, 1.52], "O39": [10.31, 10.98, 3.92], "O45": [8.99, 2.2, 1.59], "O46": [7.46, 1.42, 7.51], "O51": [4.24, 2.73, 7.84], "O53": [1.61, 1.92, 0.89], "O58": [2.03, 1.13, 8.53], "O59": [0.53, 3.63, 6.37], "O64": [4.18, 2.96, 10.57], "O66": [5.96, 3.87, 6.61], "O71": [3.6, 1.33, 2.39], "O74": [1.12, 10.62, 6.17], "O76": [-0.1, 3.75, 0.76], "O77": [2.72, 4.32, 6.6], "O79": [10.1, 1.8, 7.69], "O80": [2.18, 4.24, 4.3], "O83": [0.38, 2.25, 3.13], "O85": [10.05, 5.28, 8.85], "Zr99": [5.66, 1.84, 6.66], "Zr101": [1.38, 3.88, 2.14], "Zr103": [2.86, 6.23, 5.24], "Zr107": [3.75, 1.35, 9.29], "P110": [1.88, 3.46, 5.59]}}, {"charge": "+1", "unpaired_electrons": 1, "carriers": "on or beside the defect", "formation_energy_in_r2scan_ev": 3.3, "correction_included_in_hse06_ev": 0.15, "bonds_of_the_added_P": "O at 1.58, O at 1.62, O at 1.62, O at 1.81 Å", "atoms_with_most_spin": [{"atom": "P110", "spin": 0.53}, {"atom": "O77", "spin": 0.15, "from_the_added_atom_angstrom": 1.8, "bonds": "P at 1.81, Al at 1.84, Zr at 2.17, Zr at 2.22 Å"}, {"atom": "O27", "spin": 0.13, "from_the_added_atom_angstrom": 1.6, "bonds": "P at 1.62, Al at 1.90, Al at 1.93 Å"}], "unpaired_electrons_tried_in_either_method": [1], "starts": {"HSE06": 1, "r²SCAN": 22}, "largest_force_ev_per_angstrom": 0.009, "relaxed_positions_of_atoms_that_moved_over_0.15_angstrom": {"Al8": [0.66, 0.34, 7.77], "Al9": [0.48, 0.86, 4.42], "Al12": [4.4, 4.47, 7.39], "Al15": [-0.21, 1.72, 1.02], "O20": [9.85, 2.2, 5.01], "O25": [4.98, 0.44, 8.0], "O27": [1.97, 1.85, 5.05], "O29": [3.64, 6.53, 3.38], "O35": [3.33, 4.14, 1.56], "O39": [10.27, 10.99, 3.91], "O45": [8.93, 2.19, 1.59], "O46": [7.41, 1.42, 7.55], "O51": [4.18, 2.78, 7.86], "O53": [1.63, 1.88, 0.86], "O58": [2.0, 1.1, 8.5], "O59": [0.67, 3.51, 6.49], "O64": [4.16, 2.96, 10.58], "O71": [3.58, 1.29, 2.41], "O76": [-0.08, 3.74, 0.79], "O78": [10.04, 1.49, 10.2], "O79": [10.06, 1.76, 7.7], "O80": [2.3, 4.19, 4.47], "O83": [0.29, 2.18, 2.98], "O85": [10.1, 5.23, 8.86], "Zr96": [4.33, 5.06, -0.12], "Zr97": [9.25, 3.41, 3.28], "Zr101": [1.37, 3.86, 2.2], "Zr103": [2.85, 6.18, 5.29], "Zr107": [3.71, 1.35, 9.29], "P110": [2.11, 3.3, 5.76]}}, {"charge": "0", "unpaired_electrons": 0, "carriers": "on or beside the defect", "lowest_of_the_charges_tried_at_fermi_levels": "above 3.42 eV and below 4.65 eV", "formation_energy_in_r2scan_ev": 5.52, "bonds_of_the_added_P": "O at 1.62, O at 1.63, O at 1.72 Å", "unpaired_electrons_tried_in_either_method": [0, 2], "starts": {"HSE06": 2, "r²SCAN": 37}, "largest_force_ev_per_angstrom": 0.022, "relaxed_positions_of_atoms_that_moved_over_0.15_angstrom": {"Al6": [4.15, 2.52, 1.43], "Al8": [0.64, 0.38, 7.78], "Al9": [0.47, 0.86, 4.39], "Al10": [3.43, 0.93, 4.1], "Al12": [4.36, 4.49, 7.43], "Al15": [-0.22, 1.73, 1.02], "O20": [9.86, 2.21, 5.01], "O25": [4.92, 0.42, 7.96], "O27": [1.98, 1.81, 4.92], "O29": [3.63, 6.53, 3.4], "O34": [-0.2, 4.66, 3.42], "O35": [3.32, 4.1, 1.62], "O39": [10.26, 10.99, 3.92], "O40": [4.31, 5.46, 8.89], "O41": [3.59, 6.89, 0.5], "O43": [1.32, 5.85, 1.52], "O45": [8.92, 2.2, 1.58], "O46": [7.37, 1.43, 7.56], "O51": [4.29, 2.82, 8.01], "O53": [1.63, 1.86, 0.87], "O58": [2.0, 1.12, 8.5], "O59": [0.73, 3.49, 6.51], "O63": [5.7, 7.32, 9.93], "O64": [4.14, 2.94, 10.63], "O71": [3.61, 1.22, 2.4], "O72": [2.37, 7.45, 7.59], "O76": [-0.07, 3.74, 0.81], "O77": [2.65, 4.94, 7.06], "O78": [10.03, 1.51, 10.2], "O79": [10.04, 1.79, 7.69], "O80": [2.32, 4.2, 4.52], "O83": [0.25, 2.17, 2.96], "O85": [10.1, 5.2, 8.88], "Zr96": [4.31, 5.02, -0.09], "Zr97": [9.22, 3.41, 3.29], "Zr101": [1.36, 3.87, 2.25], "Zr103": [2.83, 6.15, 5.34], "Zr104": [10.22, 9.41, 2.78], "Zr107": [3.71, 1.34, 9.31], "P110": [2.26, 3.16, 5.77]}}, {"charge": "−1", "unpaired_electrons": 1, "carriers": "on or beside the defect", "lowest_of_the_charges_tried_at_fermi_levels": "above 4.65 eV", "formation_energy_in_r2scan_ev": 9.35, "correction_included_in_hse06_ev": 0.08, "bonds_of_the_added_P": "O at 1.62, O at 1.66 Å", "atoms_with_most_spin": [{"atom": "P110", "spin": 0.63}, {"atom": "O80", "spin": 0.11, "from_the_added_atom_angstrom": 1.7, "bonds": "P at 1.66, Zr at 2.18, Zr at 2.36 Å"}], "other_minima": [{"uncorrected_energy_over_this_in_hse06_ev": -0.37, "unpaired_electrons": 1, "carriers": "some trapped elsewhere in the film"}], "unpaired_electrons_tried_in_either_method": [1], "starts": {"HSE06": 2, "r²SCAN": 29}, "largest_force_ev_per_angstrom": 0.037, "relaxed_positions_of_atoms_that_moved_over_0.15_angstrom": {"Al8": [0.58, 0.43, 7.7], "Al9": [0.59, 0.92, 4.35], "Al10": [3.64, 0.88, 3.96], "Al15": [-0.15, 1.8, 0.93], "O22": [3.62, 8.65, 9.37], "O25": [4.83, 0.4, 7.97], "O26": [4.89, 2.01, 4.64], "O27": [2.25, 1.75, 4.68], "O32": [2.14, 10.65, 3.48], "O35": [3.38, 4.09, 1.54], "O37": [4.34, 10.0, 4.55], "O41": [3.66, 6.84, 0.52], "O45": [9.01, 2.25, 1.55], "O51": [4.17, 2.8, 7.94], "O53": [1.69, 1.82, 0.72], "O58": [1.91, 1.15, 8.49], "O59": [0.31, 3.7, 7.31], "O62": [1.33, 8.19, 2.78], "O66": [5.83, 3.87, 6.57], "O71": [3.71, 1.15, 2.26], "O72": [2.4, 7.48, 7.55], "O74": [1.14, 10.66, 6.12], "O76": [-0.01, 3.77, 0.75], "O77": [2.62, 4.93, 6.94], "O80": [2.45, 4.23, 4.31], "O83": [0.37, 2.21, 2.87], "O84": [1.79, 9.45, -0.07], "O85": [9.86, 5.49, 8.97], "Zr92": [1.65, 8.08, 9.47], "Zr96": [4.38, 5.04, -0.14], "Zr101": [1.43, 3.93, 2.21], "Zr103": [2.8, 6.15, 5.3], "Zr107": [3.62, 1.35, 9.29], "P110": [2.42, 3.11, 5.54]}}]}